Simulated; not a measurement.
{"formula": "In3WO7", "space_group": "P1", "property": "relaxed structure and formation energy", "method": {"name": "r²SCAN+U (U = 3 eV on W)", "program": "dft", "known_error": "On oxides and halides with a U in our tests, it missed measured formation enthalpies by 0.03 eV per atom and volumes by 1% on average. Its competing phases and elements may have used any of our builds. Put on one zero, their energies agreed within 0.13 meV per atom in nine of ten, but about one magnetic run in fifty ended in another state."}, "notes": ["The values with spin–orbit coupling rest on a further run, with no atom moved and the spins started along c. All the others leave it out.", "The hull is built from a list of measured and predicted phases of these elements, in the same method. Most of those were relaxed by a learned potential and then loosely by DFT, which in a few left the potential's cell as it was.", "The energies of the metals with a U, and of O₂, F₂ and Cl₂, each have a shift that is fitted to measured formation enthalpies.", "A label such as In1 counts that element's sites, in the structure's order.", "The formation energy is relative to tetragonal In, W's fitted energy and O₂'s fitted energy.", "Our list of phases has no other structure of this formula, so none was compared.", "Its gap is called direct or indirect in the zone of the magnetic cell, which is twice as large as the crystal's primitive cell and folds its bands.", "The formation energy isn't corrected for spin–orbit coupling.", "The gap in r²SCAN+U may be too narrow, but a U on Mo or W can also open a gap in a crystal that is really a metal.", "The magnetic orders were compared without spin–orbit coupling, which is strong on W, and can change which is lowest.", "r²SCAN+U can choose the wrong magnetic order, or give one to a crystal that really has none.", "A U can give moments to a compound with one d electron that really has none, as it does the metal SrVO₃, and VO₂, whose ions really pair.", "With a U, an order of the d orbitals can distort a crystal far more than it really does."], "caution": "Some of these results are doubtful; see the notes after them.", "structure": {"cell": {"a": 6.184, "b": 6.353, "c": 7.195, "alpha": 89.95, "beta": 89.95, "gamma": 71.29}, "sites": [["In", "1a", 0, 0, 0], ["In", "1a", 0.0063, 0.9527, 0.5007], ["In", "1a", 0.4748, 0.4747, 0.4954], ["In", "1a", 0.4873, 0.9997, 0.7533], ["In", "1a", 0.5186, 0.9523, 0.2532], ["In", "1a", 0.533, 0.4777, 0.9956], ["W", "1a", 0.0085, 0.4732, 0.2528], ["W", "1a", 0.9991, 0.4798, 0.7546], ["O", "1a", 0.0575, 0.5689, 0.504], ["O", "1a", 0.0982, 0.1348, 0.7257], ["O", "1a", 0.1148, 0.1471, 0.2858], ["O", "1a", 0.3088, 0.4659, 0.2163], ["O", "1a", 0.3187, 0.4138, 0.7788], ["O", "1a", 0.3815, 0.822, 0.5091], ["O", "1a", 0.3844, 0.833, 0.9956], ["O", "1a", 0.6211, 0.1199, 0.4961], ["O", "1a", 0.6229, 0.1298, 0.0088], ["O", "1a", 0.6873, 0.5438, 0.2772], ["O", "1a", 0.6984, 0.4889, 0.7163], ["O", "1a", 0.8934, 0.8081, 0.7832], ["O", "1a", 0.9102, 0.8202, 0.2273], ["O", "1a", 0.9484, 0.3756, 0.0044]], "relaxed_in": "r²SCAN+U (U = 3 eV on W)", "before_relaxation": {"source": "a calculated one from the Alexandria database", "space_group": "C222_1", "cell": {"a": 7.473, "b": 10.377, "c": 7.284}, "sites": [["In", "4a", 0.0335, 0, 0], ["In", "8c", 0.2378, 0.2616, 0.7538], ["W", "4a", 0.504, 0, 0], ["O", "4b", 0, 0.1305, 0.25], ["O", "4b", 0, 0.5724, 0.25], ["O", "4b", 0, 0.8616, 0.25], ["O", "8c", 0.1885, 0.3678, 0.0303], ["O", "8c", 0.2051, 0.3764, 0.4744]]}}, "values": {"formation_energy_eV_per_atom": -1.935, "energy_above_hull_meV_per_atom": 81, "band_gap_eV": 1.05, "gap_is_direct": true, "least_direct_gap_eV": 1.05, "density_g_per_cm3": 7.94, "volume_Å3_per_atom": 12.17, "magnetic_order": "antiferromagnetic", "kind_of_order_is_decided_in_this_method": true, "net_moment_μB_per_formula_unit": 0.0, "band_gap_with_spin_orbit_eV": 1.03, "dimensions_of_bonding": 3, "is_polar": true, "nearest_neighbours_Å": {"W–O": 1.86, "In–O": 2.1}, "neighbours": {"In1 and In2": "7 O at 2.17 to 2.46 Å", "In3 and In6": "7 O at 2.10 to 2.46 Å", "In4 and In5": "7 O at 2.23 to 2.51 Å", "W1 and W2": "6 O at 1.86 to 2.10 Å [WO₆ octahedron, uneven bonds, angles 76 to 103°]", "O1 and O14": "2 W at 1.96 to 1.97 Å (131 to 134° apart) and 2 In at 2.30 to 2.46 Å", "O2, O3, O5, O10, O12 and O13": "1 W at 1.89 to 2.10 Å and 3 In at 2.17 to 2.51 Å", "O4 and O11": "1 W at 1.86 Å and 2 In at 2.12 to 2.27 Å", "O6, O7, O8 and O9": "4 In at 2.10 to 2.30 Å"}, "shortest_distances_of_other_pairs_Å": {"In–W": 3.37, "In–In": 3.45, "W–W": 3.58}, "lowest_mixture_of_other_formulas": [{"formula": "InWO4", "space_group": "Cmmm", "share_of_atoms": 0.545, "formation_energy_eV_per_atom": -2.081, "structure_is_by_analogy": true}, {"formula": "In2O3", "space_group": "Ia-3", "share_of_atoms": 0.455, "formation_energy_eV_per_atom": -1.94, "structure_is_from": "the Materials Project"}], "energy_above_that_mixture_meV_per_atom": 81}, "notes_on_the_results": {"notes": ["DFT reaches this structure both by itself and after a learned potential has taken the relaxation's first steps. No distortion of lower symmetry was looked for, except any that an order of spins or orbitals brings, so the crystal may be unstable against one.", "The crystal's structure is within 0.1 Å of space group P2_1.", "The crystal's relaxation began in space group C222_1 with 22 atoms in the primitive cell, and didn't keep that symmetry.", "Through their 7 O, In1 and In2 each share edges with 7 In and 2 W, and corners with 1 In and 2 W. Through their 7 O, In3 and In6 each share edges with 5 In and 2 W, and corners with 3 In and 2 W. Through their 7 O, In4 and In5 each share edges with 8 In and 1 W, and corners with 2 In and 1 W. Through its 6 O, each W shares edges with 5 In, and corners with 5 In and 2 W (W–O–W 131 to 134°).", "Occupations of the d shells' natural orbitals, out of 1 for each spin, with U = 3 eV on W: W1, majority 0.94, 0.39, 0.36, 0.29, 0.27 and minority 0.38, 0.36, 0.27, 0.24, 0.17; W2, majority 0.94, 0.40, 0.36, 0.29, 0.27 and minority 0.38, 0.36, 0.27, 0.24, 0.17.", "The electrons with a U may settle in several states, and this is the lowest that a search found in this cell. The orbitals with a U have less symmetry than the starting structure, and the atoms were free to follow."]}, "run_times": {"relaxation_and_ground_state": ["The learned potential PET-MAD, first guess at the structure, which DFT may not use (22 atoms): 17 s on 4 vCPUs (AMD EPYC).", "r²SCAN+U single point, 24 runs (22 atoms): from 13 s (60 k-points, light settings) to 54 s (36 k-points, spin-polarised) on 4 vCPUs (AMD EPYC), summing to 13 min.", "r²SCAN+U single point, 84 runs (spin-polarised): from 8 s (22 atoms, 48 k-points, light settings) to 5.1 min (44 atoms, 192 k-points) on 16 vCPUs, summing to 45 min.", "r²SCAN+U search for the lowest filling of the orbitals, 4 runs (22 atoms, 8 k-points, spin-polarised, light settings): 2.1 to 3.5 min each on 4 vCPUs (AMD EPYC), summing to 11 min.", "r²SCAN+U search for the lowest filling of the orbitals, 2 runs (44 atoms, 6 k-points, spin-polarised, light settings): 27 to 36 s each on 16 vCPUs (AMD EPYC).", "r²SCAN+U relaxation, 23 runs: from 24 s (22 atoms, 72 k-points, spin-polarised, 5 steps) to 28 min (44 atoms, 75 k-points, spin-polarised, 31 steps) on 16 vCPUs, summing to 58 min.", "r²SCAN+U single point, 4 runs (spin-polarised): from 43 s (44 atoms, 32 k-points, light settings) to 3.0 min (88 atoms, 16 k-points, light settings) on 16 vCPUs (AMD EPYC), summing to 5.8 min.", "r²SCAN+U single point with band energies, 3 runs (44 atoms, spin-polarised): from 41 s (16 k-points, bands at 13 k-points) to 3.1 min (192 k-points, bands at 22 k-points) on 16 vCPUs (AMD EPYC), summing to 6.4 min.", "r²SCAN+U+SOC single point with band energies (44 atoms, 16 k-points, bands at 13 k-points): 2.1 min on 16 vCPUs (AMD EPYC).", "Together these used 33 vCPU-hours."]}}